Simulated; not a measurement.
{"series": "Ir adatoms at an A step (with a square microfacet) of Ir(111), with a solute in its edge", "what_changes": "the solute", "about": "These values are gathered from the members' own records, and the series may have further members that aren't given here. A pair of members is compared in the methods that have both. The methods disagree on it if two put it in opposite orders, each by more than any stated margin, and it's otherwise too close to tell if one is within that margin. Signs are counted likewise. A percentage is null where the mean size is within the margin. Agreement between methods doesn't show that they're right.", "quantities": [{"quantity": "barrier for hopping along the step's foot, in eV", "methods_and_checks": ["Plane-wave PAW in the DFT code. Sites and paths were searched on a learned potential that was corrected to each member's first method, and were converged in every semilocal one, while any hybrid's values are single points. The steps lie only four to six rows apart, and wider terraces weren't tried. That, the slab's thinness and its k-mesh can each move a small value by a large part of itself. A barrier for hopping is the highest saddle on the lowest route that was found from the adatom's lowest site to a copy of it, less that site's energy. Against 5 measured barriers along steps, r²SCAN+rVV10's median error is 35% (0.27 eV), and against 10 measured Ehrlich–Schwoebel barriers it is 0.15 eV (120% of their mean size), with 0.68 eV the worst. PBEsol's are 39% and 136%, and RPBE's 30% and 98%. Always guessing the median measured value would err by 18% and 0.05 eV (44%), so both miss our marks. It was noticed afterwards that one measured descent probably counts from a trap at the step's brink. Counted so, r²SCAN+rVV10's median error falls to 0.10 eV (85%), which still misses. Real steps have kinks, at which descent can be easier."], "members": [{"member": "none", "r²SCAN+rVV10": 1.234, "PBEsol": 1.255, "RPBE": 1.137}, {"member": "Mg", "note": "Its own record lists a doubt, and the adatom is only metastable on the surface.", "r²SCAN+rVV10": 1.439, "PBEsol": 1.456, "RPBE": 1.314}, {"member": "Al", "note": "Its own record lists a doubt, and the adatom is only metastable on the surface.", "r²SCAN+rVV10": 1.276, "PBEsol": 1.385, "RPBE": 1.245}, {"member": "Si", "note": "Its own record lists a doubt.", "r²SCAN+rVV10": 1.314, "PBEsol": 1.32, "RPBE": 1.24}, {"member": "Ti", "r²SCAN+rVV10": 1.443, "PBEsol": 1.433, "RPBE": 1.302}, {"member": "Mn", "note": "Its own record lists a doubt, and the adatom is only metastable on the surface.", "PBEsol": 1.447, "r²SCAN+rVV10": 1.402, "RPBE": 1.291}, {"member": "Co", "note": "Its own record lists a doubt, and the adatom is only metastable on the surface.", "PBEsol": 1.467, "r²SCAN+rVV10": 1.454, "RPBE": 1.325}, {"member": "Ni", "note": "Its own record lists a doubt, and the adatom is only metastable on the surface.", "PBEsol": 1.438, "r²SCAN+rVV10": 1.404, "RPBE": 1.277}, {"member": "Cu", "r²SCAN+rVV10": 1.385, "PBEsol": 1.456, "RPBE": 1.289}, {"member": "Zn", "note": "Its own record lists a doubt, and the adatom is only metastable on the surface.", "r²SCAN+rVV10": 1.41, "PBEsol": 1.449, "RPBE": 1.299}, {"member": "Ru", "note": "Its own record lists a doubt.", "PBEsol": 1.294, "r²SCAN+rVV10": 1.28, "RPBE": 1.171}, {"member": "Ag", "note": "Its own record lists a doubt, and the adatom is only metastable on the surface.", "r²SCAN+rVV10": 1.239, "PBEsol": 1.317, "RPBE": 1.174}, {"member": "In", "note": "Its own record lists a doubt, and the adatom is only metastable on the surface.", "r²SCAN+rVV10": 1.242, "PBEsol": 1.269, "RPBE": 1.138}, {"member": "Sn", "note": "Its own record lists a doubt, and the adatom is only metastable on the surface.", "r²SCAN+rVV10": 1.195, "PBEsol": 1.212, "RPBE": 1.091}, {"member": "Ta", "r²SCAN+rVV10": 1.364, "PBEsol": 1.37, "RPBE": 1.3}, {"member": "W", "r²SCAN+rVV10": 1.553, "PBEsol": 1.561, "RPBE": 1.48}], "agreement": {"margin": 0.02, "all methods": {"on_each_member's_sign": {"agree": 16, "disagree": 0}, "on_each_pair's_order": {"agree": 86, "disagree": 4, "too_close_to_tell": 30}}, "PBEsol against r²SCAN+rVV10": {"on_each_member's_sign": {"agree": 16, "disagree": 0}, "on_each_pair's_order": {"agree": 92, "disagree": 3, "too_close_to_tell": 25}, "mean_difference": 0.0309, "mean_absolute_difference_as_percent_of_the_mean_size": 2.4, "mean_absolute_difference_in_changes_between_members_as_percent_of_their_mean_size": 29.0}, "RPBE against r²SCAN+rVV10": {"on_each_member's_sign": {"agree": 16, "disagree": 0}, "on_each_pair's_order": {"agree": 95, "disagree": 1, "too_close_to_tell": 24}, "mean_difference": -0.0976, "mean_absolute_difference_as_percent_of_the_mean_size": 7.2, "mean_absolute_difference_in_changes_between_members_as_percent_of_their_mean_size": 28.5}}}, {"quantity": "Ehrlich–Schwoebel barrier, by a hop, in eV", "methods_and_checks": ["Plane-wave PAW in the DFT code. Sites and paths were searched on a learned potential that was corrected to each member's first method, and were converged in every semilocal one, while any hybrid's values are single points. The steps lie only four to six rows apart, and wider terraces weren't tried. That, the slab's thinness and its k-mesh can each move a small value by a large part of itself. An Ehrlich–Schwoebel barrier is the descent's saddle less that of the terrace's hop. Against 5 measured barriers along steps, r²SCAN+rVV10's median error is 35% (0.27 eV), and against 10 measured Ehrlich–Schwoebel barriers it is 0.15 eV (120% of their mean size), with 0.68 eV the worst. PBEsol's are 39% and 136%, and RPBE's 30% and 98%. Always guessing the median measured value would err by 18% and 0.05 eV (44%), so both miss our marks. It was noticed afterwards that one measured descent probably counts from a trap at the step's brink. Counted so, r²SCAN+rVV10's median error falls to 0.10 eV (85%), which still misses. Real steps have kinks, at which descent can be easier."], "members": [{"member": "none", "r²SCAN+rVV10": -0.241, "PBEsol": -0.272, "RPBE": -0.344}, {"member": "Mg", "note": "Its own record lists a doubt, and the adatom is only metastable on the surface.", "r²SCAN+rVV10": 0.402, "PBEsol": 0.379, "RPBE": 0.124}, {"member": "Al", "note": "Its own record lists a doubt, and the adatom is only metastable on the surface.", "r²SCAN+rVV10": 0.063, "PBEsol": 0.053, "RPBE": -0.125}, {"member": "Ti", "r²SCAN+rVV10": -0.374, "PBEsol": -0.382, "RPBE": -0.54}, {"member": "Mn", "note": "Its own record lists a doubt, and the adatom is only metastable on the surface.", "PBEsol": 0.036, "r²SCAN+rVV10": 0.355, "RPBE": 0.07}, {"member": "Co", "note": "Its own record lists a doubt, and the adatom is only metastable on the surface.", "PBEsol": 0.008, "r²SCAN+rVV10": 0.133, "RPBE": -0.035}, {"member": "Ni", "note": "Its own record lists a doubt, and the adatom is only metastable on the surface.", "PBEsol": 0.269, "r²SCAN+rVV10": 0.2, "RPBE": 0.186}, {"member": "Cu", "r²SCAN+rVV10": 0.525, "PBEsol": 0.54, "RPBE": 0.414}, {"member": "Zn", "note": "Its own record lists a doubt, and the adatom is only metastable on the surface.", "r²SCAN+rVV10": 0.469, "PBEsol": 0.456, "RPBE": 0.284}, {"member": "Ru", "note": "Its own record lists a doubt.", "PBEsol": -0.325, "r²SCAN+rVV10": -0.198, "RPBE": -0.383}, {"member": "Ag", "note": "Its own record lists a doubt, and the adatom is only metastable on the surface.", "r²SCAN+rVV10": 0.746, "PBEsol": 0.705, "RPBE": 0.527}, {"member": "In", "note": "Its own record lists a doubt, and the adatom is only metastable on the surface.", "r²SCAN+rVV10": 0.538, "PBEsol": 0.544, "RPBE": 0.36}, {"member": "Sn", "note": "Its own record lists a doubt, and the adatom is only metastable on the surface.", "r²SCAN+rVV10": 0.626, "PBEsol": 0.607, "RPBE": 0.443}, {"member": "Ta", "r²SCAN+rVV10": -0.769, "PBEsol": -0.764, "RPBE": -0.915}, {"member": "W", "r²SCAN+rVV10": -1.09, "PBEsol": -1.098, "RPBE": -1.209}], "agreement": {"margin": 0.02, "all methods": {"on_each_member's_sign": {"agree": 13, "disagree": 2}, "on_each_pair's_order": {"agree": 99, "disagree": 4, "too_close_to_tell": 2}}, "PBEsol against r²SCAN+rVV10": {"on_each_member's_sign": {"agree": 14, "disagree": 0, "too_close_to_tell": 1}, "on_each_pair's_order": {"agree": 100, "disagree": 3, "too_close_to_tell": 2}, "mean_difference": -0.0419, "mean_absolute_difference_as_percent_of_the_mean_size": 12.2, "mean_absolute_difference_in_changes_between_members_as_percent_of_their_mean_size": 14.2}, "RPBE against r²SCAN+rVV10": {"on_each_member's_sign": {"agree": 13, "disagree": 2}, "on_each_pair's_order": {"agree": 101, "disagree": 3, "too_close_to_tell": 1}, "mean_difference": -0.169, "mean_absolute_difference_as_percent_of_the_mean_size": 37.6, "mean_absolute_difference_in_changes_between_members_as_percent_of_their_mean_size": 12.4}}}, {"quantity": "Ehrlich–Schwoebel barrier, by exchange, in eV", "methods_and_checks": ["Plane-wave PAW in the DFT code. Sites and paths were searched on a learned potential that was corrected to each member's first method, and were converged in every semilocal one, while any hybrid's values are single points. The steps lie only four to six rows apart, and wider terraces weren't tried. That, the slab's thinness and its k-mesh can each move a small value by a large part of itself. An Ehrlich–Schwoebel barrier is the descent's saddle less that of the terrace's hop. Against 5 measured barriers along steps, r²SCAN+rVV10's median error is 35% (0.27 eV), and against 10 measured Ehrlich–Schwoebel barriers it is 0.15 eV (120% of their mean size), with 0.68 eV the worst. PBEsol's are 39% and 136%, and RPBE's 30% and 98%. Always guessing the median measured value would err by 18% and 0.05 eV (44%), so both miss our marks. It was noticed afterwards that one measured descent probably counts from a trap at the step's brink. Counted so, r²SCAN+rVV10's median error falls to 0.10 eV (85%), which still misses. Real steps have kinks, at which descent can be easier."], "members": [{"member": "none", "r²SCAN+rVV10": -0.332, "PBEsol": -0.338, "RPBE": -0.33}, {"member": "Mg", "note": "Its own record lists a doubt, and the adatom is only metastable on the surface.", "r²SCAN+rVV10": -0.571, "PBEsol": -0.618, "RPBE": -0.583}, {"member": "Al", "note": "Its own record lists a doubt, and the adatom is only metastable on the surface.", "r²SCAN+rVV10": -0.864, "PBEsol": -0.9, "RPBE": -0.742}, {"member": "Ti", "r²SCAN+rVV10": -1.142, "PBEsol": -1.169, "RPBE": -1.087}, {"member": "Mn", "note": "Its own record lists a doubt, and the adatom is only metastable on the surface.", "PBEsol": -0.72, "r²SCAN+rVV10": -0.556, "RPBE": -0.579}, {"member": "Co", "note": "Its own record lists a doubt, and the adatom is only metastable on the surface.", "PBEsol": -0.616, "r²SCAN+rVV10": -0.539, "RPBE": -0.504}, {"member": "Ni", "note": "Its own record lists a doubt, and the adatom is only metastable on the surface.", "PBEsol": -0.304, "r²SCAN+rVV10": -0.281, "RPBE": -0.319}, {"member": "Cu", "r²SCAN+rVV10": -0.283, "PBEsol": -0.341, "RPBE": -0.283}, {"member": "Zn", "note": "Its own record lists a doubt, and the adatom is only metastable on the surface.", "r²SCAN+rVV10": -0.555, "PBEsol": -0.621, "RPBE": -0.561}, {"member": "Ru", "note": "Its own record lists a doubt.", "PBEsol": -0.528, "r²SCAN+rVV10": -0.518, "RPBE": -0.476}, {"member": "Ag", "note": "Its own record lists a doubt, and the adatom is only metastable on the surface.", "r²SCAN+rVV10": -0.266, "PBEsol": -0.255, "RPBE": -0.34}, {"member": "In", "note": "Its own record lists a doubt, and the adatom is only metastable on the surface.", "r²SCAN+rVV10": -0.353, "PBEsol": -0.408, "RPBE": -0.385}, {"member": "Sn", "note": "Its own record lists a doubt, and the adatom is only metastable on the surface.", "r²SCAN+rVV10": -0.321, "PBEsol": -0.351, "RPBE": -0.349}, {"member": "Ta", "r²SCAN+rVV10": -0.855, "PBEsol": -0.858, "RPBE": -0.759}, {"member": "W", "r²SCAN+rVV10": -1.04, "PBEsol": -0.946, "RPBE": -1.013}], "agreement": {"margin": 0.02, "all methods": {"on_each_member's_sign": {"agree": 15, "disagree": 0}, "on_each_pair's_order": {"agree": 89, "disagree": 3, "too_close_to_tell": 13}}, "PBEsol against r²SCAN+rVV10": {"on_each_member's_sign": {"agree": 15, "disagree": 0}, "on_each_pair's_order": {"agree": 92, "disagree": 0, "too_close_to_tell": 13}, "mean_difference": -0.0331, "mean_absolute_difference_as_percent_of_the_mean_size": 8.3, "mean_absolute_difference_in_changes_between_members_as_percent_of_their_mean_size": 18.1}, "RPBE against r²SCAN+rVV10": {"on_each_member's_sign": {"agree": 15, "disagree": 0}, "on_each_pair's_order": {"agree": 92, "disagree": 0, "too_close_to_tell": 13}, "mean_difference": 0.0111, "mean_absolute_difference_as_percent_of_the_mean_size": 7.0, "mean_absolute_difference_in_changes_between_members_as_percent_of_their_mean_size": 18.7}}}, {"quantity": "energy at the step's foot, from the terrace, in eV", "methods_and_checks": ["Plane-wave PAW in the DFT code. Sites and paths were searched on a learned potential that was corrected to each member's first method, and were converged in every semilocal one, while any hybrid's values are single points. The steps lie only four to six rows apart, and wider terraces weren't tried. That, the slab's thinness and its k-mesh can each move a small value by a large part of itself. It is negative where the step's foot binds the adatom more strongly than the terrace does. It wasn't checked against measurements."], "members": [{"member": "none", "r²SCAN+rVV10": -1.717, "PBEsol": -1.745, "RPBE": -1.428}, {"member": "Mg", "note": "Its own record lists a doubt, and the adatom is only metastable on the surface.", "r²SCAN+rVV10": -1.491, "PBEsol": -1.455}, {"member": "Al", "note": "Its own record lists a doubt, and the adatom is only metastable on the surface.", "r²SCAN+rVV10": -1.799, "PBEsol": -1.784, "RPBE": -1.517}, {"member": "Ti", "r²SCAN+rVV10": -1.738, "PBEsol": -1.726, "RPBE": -1.466}, {"member": "Mn", "note": "Its own record lists a doubt, and the adatom is only metastable on the surface.", "PBEsol": -1.541, "r²SCAN+rVV10": -1.508, "RPBE": -1.244}, {"member": "Co", "note": "Its own record lists a doubt, and the adatom is only metastable on the surface.", "PBEsol": -1.478, "r²SCAN+rVV10": -1.466, "RPBE": -1.218}, {"member": "Ni", "note": "Its own record lists a doubt, and the adatom is only metastable on the surface.", "PBEsol": -1.339, "r²SCAN+rVV10": -1.384}, {"member": "Cu", "r²SCAN+rVV10": -1.307, "PBEsol": -1.308}, {"member": "Zn", "note": "Its own record lists a doubt, and the adatom is only metastable on the surface.", "r²SCAN+rVV10": -1.501, "PBEsol": -1.486, "RPBE": -1.208}, {"member": "Ge", "note": "Its own record lists a doubt, and the adatom is only metastable on the surface.", "r²SCAN+rVV10": -1.527, "PBEsol": -1.556, "RPBE": -1.254}, {"member": "Ru", "note": "Its own record lists a doubt.", "PBEsol": -1.607, "r²SCAN+rVV10": -1.612}, {"member": "Ag", "note": "Its own record lists a doubt, and the adatom is only metastable on the surface.", "PBEsol": -1.205}, {"member": "In", "note": "Its own record lists a doubt, and the adatom is only metastable on the surface.", "r²SCAN+rVV10": -1.522, "PBEsol": -1.529, "RPBE": -1.228}, {"member": "Sn", "note": "Its own record lists a doubt, and the adatom is only metastable on the surface.", "r²SCAN+rVV10": -1.495, "PBEsol": -1.528, "RPBE": -1.221}, {"member": "Sb", "note": "Its own record lists a doubt, and the adatom is only metastable on the surface.", "RPBE": -1.092}, {"member": "Ta", "r²SCAN+rVV10": -1.928, "PBEsol": -1.92, "RPBE": -1.643}, {"member": "W", "r²SCAN+rVV10": -1.951, "PBEsol": -1.942, "RPBE": -1.653}, {"member": "Bi", "note": "Its own record lists a doubt, and the adatom is only metastable on the surface.", "r²SCAN+rVV10": -1.234, "PBEsol": -1.278, "RPBE": -1.052}]}, {"quantity": "adsorption energy at the step's foot, in eV", "methods_and_checks": ["Plane-wave PAW in the DFT code. Sites and paths were searched on a learned potential that was corrected to each member's first method, and were converged in every semilocal one, while any hybrid's values are single points. The steps lie only four to six rows apart, and wider terraces weren't tried. That, the slab's thinness and its k-mesh can each move a small value by a large part of itself. An adsorption energy is from the clean slab and the free atom, and is negative where the atom binds. Against 26 measured adsorption energies of metal atoms, nearly all on metals, r²SCAN+rVV10's median error is 26% (0.53 eV; always guessing the measured median gives 15%), and it binds too strongly in 21. That misses our mark of 10%."], "members": [{"member": "none", "r²SCAN+rVV10": -7.162, "PBEsol": -7.881, "RPBE": -6.171}, {"member": "Mg", "note": "Its own record lists a doubt, and the adatom is only metastable on the surface.", "r²SCAN+rVV10": -7.016, "PBEsol": -7.692, "RPBE": -6.07}, {"member": "Al", "note": "Its own record lists a doubt, and the adatom is only metastable on the surface.", "r²SCAN+rVV10": -7.165, "PBEsol": -7.868, "RPBE": -6.224}, {"member": "Si", "note": "Its own record lists a doubt.", "r²SCAN+rVV10": -7.099, "PBEsol": -7.822, "RPBE": -6.179}, {"member": "Ti", "r²SCAN+rVV10": -7.305, "PBEsol": -8.005, "RPBE": -6.347}, {"member": "Mn", "note": "Its own record lists a doubt, and the adatom is only metastable on the surface.", "PBEsol": -7.763, "r²SCAN+rVV10": -7.019, "RPBE": -6.08}, {"member": "Co", "note": "Its own record lists a doubt, and the adatom is only metastable on the surface.", "PBEsol": -7.719, "r²SCAN+rVV10": -7.037, "RPBE": -6.056}, {"member": "Ni", "note": "Its own record lists a doubt, and the adatom is only metastable on the surface.", "PBEsol": -7.608, "r²SCAN+rVV10": -6.95, "RPBE": -5.938}, {"member": "Cu", "r²SCAN+rVV10": -6.871, "PBEsol": -7.576, "RPBE": -5.912}, {"member": "Zn", "note": "Its own record lists a doubt, and the adatom is only metastable on the surface.", "r²SCAN+rVV10": -6.982, "PBEsol": -7.677, "RPBE": -6.017}, {"member": "Ge", "note": "Its own record lists a doubt, and the adatom is only metastable on the surface.", "r²SCAN+rVV10": -6.849, "PBEsol": -7.584, "RPBE": -5.91}, {"member": "Ru", "note": "Its own record lists a doubt.", "PBEsol": -7.896, "r²SCAN+rVV10": -7.136, "RPBE": -6.189}, {"member": "Ag", "note": "Its own record lists a doubt, and the adatom is only metastable on the surface.", "r²SCAN+rVV10": -6.751, "PBEsol": -7.466, "RPBE": -5.797}, {"member": "In", "note": "Its own record lists a doubt, and the adatom is only metastable on the surface.", "r²SCAN+rVV10": -6.916, "PBEsol": -7.616, "RPBE": -5.943}, {"member": "Sn", "note": "Its own record lists a doubt, and the adatom is only metastable on the surface.", "r²SCAN+rVV10": -6.803, "PBEsol": -7.526, "RPBE": -5.855}, {"member": "Sb", "note": "Its own record lists a doubt, and the adatom is only metastable on the surface.", "r²SCAN+rVV10": -6.593, "PBEsol": -7.345, "RPBE": -5.686}, {"member": "Ta", "r²SCAN+rVV10": -7.447, "PBEsol": -8.145, "RPBE": -6.481}, {"member": "W", "r²SCAN+rVV10": -7.52, "PBEsol": -8.233, "RPBE": -6.555}, {"member": "Bi", "note": "Its own record lists a doubt, and the adatom is only metastable on the surface.", "r²SCAN+rVV10": -6.572, "PBEsol": -7.297, "RPBE": -5.697}], "agreement": {"margin": 0.02, "all methods": {"on_each_member's_sign": {"agree": 19, "disagree": 0}, "on_each_pair's_order": {"agree": 159, "disagree": 1, "too_close_to_tell": 11}}, "PBEsol against r²SCAN+rVV10": {"on_each_member's_sign": {"agree": 19, "disagree": 0}, "on_each_pair's_order": {"agree": 163, "disagree": 1, "too_close_to_tell": 7}, "mean_difference": -0.712, "mean_absolute_difference_as_percent_of_the_mean_size": 10.2, "mean_absolute_difference_in_changes_between_members_as_percent_of_their_mean_size": 10.2}, "RPBE against r²SCAN+rVV10": {"on_each_member's_sign": {"agree": 19, "disagree": 0}, "on_each_pair's_order": {"agree": 161, "disagree": 0, "too_close_to_tell": 10}, "mean_difference": 0.952, "mean_absolute_difference_as_percent_of_the_mean_size": 13.6, "mean_absolute_difference_in_changes_between_members_as_percent_of_their_mean_size": 11.5}}}]}